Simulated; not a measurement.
{"formula": "CaEuAl3O7", "space_group": "P2_1", "property": "band gap", "method": {"name": "HSE06, without phonons or spin–orbit coupling", "program": "dft", "known_error": "We have no test on trivalent europium, whose empty 4f level may set the gap, and in our tests on three chalcogenides of divalent europium, whose gaps start from 4f levels, HSE06 was 1 to 1.5 eV narrower than the measured gap."}, "notes": ["The least direct gap is taken within one spin.", "HSE06's band edges were sought on its k-mesh, at points where the ground state's bands lie at or near their edges, and where its own levels pointed to a narrower gap. So a place that symmetry doesn't fix is usually taken from those bands, and is only rough.", "HSE06 with spin–orbit coupling isn't set up here for magnets.", "Spin–orbit coupling, which is left out, splits a partly filled f shell, and may change this gap markedly.", "Coordinates of k are in the reciprocal axes of the conventional cell.", "The remaining notes are on the crystal's structure and ground state.", "r²SCAN puts Eu's filled 4f levels too high, which narrows the gap of a compound of divalent Eu or closes it, and its volume can be 5% too small. It also binds trivalent Eu too weakly, by about 0.6 eV for each Eu atom beyond its usual error, in our test against measurement.", "r²SCAN can choose the wrong magnetic order, or give one to a crystal that really has none."], "caution": "The crystal's structure or ground state is in some doubt; see the notes after the results.", "values": {"band_gap_eV": 3.22, "gap_type": "indirect, but nearly direct", "valence_top_at": "near k = (0.5, 0.23, 0.5)", "conduction_bottom_at": "zone-boundary point k = (0, 0, 0.5)", "least_direct_gap_eV": 3.24, "least_direct_gap_at": "near k = (0.5, 0.23, 0.5)", "band_gap_with_spin_orbit_eV": null}, "structure": {"cell": {"a": 5.092, "b": 7.72, "c": 7.729, "beta": 89.69}, "sites": [["Ca", "2a", 0.023, 0, 0.4203], ["Eu", "2a", 0.0051, 0.6801, 0.0939], ["Al", "2a", 0.4549, 0.4859, 0.8923], ["Al", "2a", 0.463, 0.1982, 0.6054], ["Al", "2a", 0.5013, 0.8413, 0.7584], ["O", "2a", 0.1974, 0.6983, 0.3786], ["O", "2a", 0.2047, 0.9816, 0.099], ["O", "2a", 0.2843, 0.4212, 0.0826], ["O", "2a", 0.3044, 0.6878, 0.8636], ["O", "2a", 0.3037, 0.008, 0.6773], ["O", "2a", 0.3124, 0.3535, 0.7375], ["O", "2a", 0.3228, 0.2349, 0.4033]], "relaxed_in": "r²SCAN", "starting_structure": "a guess, made by putting other elements into another crystal's structure, and relaxing or resizing it with learned potentials"}, "ground_state": {"method": "r²SCAN", "program": "dft", "energy_above_hull_meV_per_atom": 24, "band_gap_eV": 0.65, "magnetic_order": "ferromagnetic", "kind_of_order_is_decided_in_this_method": false}, "notes_on_the_results": {"notes": ["Both edges belong to the majority spin.", "The remaining notes are on the crystal's structure and ground state.", "Its Eu has a moment of about 6 μB, which marks it as trivalent, or nearly so. The real trivalent ion has no moment in its ground state, since its orbital moment, which is left out here, cancels its spin. r²SCAN also puts its one empty majority-spin 4f level at or just above the Fermi level, which closes any real gap or makes it far too narrow.", "The magnetic order is undecided, since the lowest states are too close to rank with confidence."]}, "run_times": {"this_property": ["HSE06 single point with band energies (24 atoms, 24 k-points, bands at 6 k-points, spin-polarised): 2.2 min on 16 vCPUs (Intel Xeon)."]}}